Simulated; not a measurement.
{"formula": "C13H19ClO3", "space_group": "P-1", "property": "electric field gradients and quadrupole couplings", "method": {"name": "r²SCAN+rVV10", "program": "dft", "known_error": "In our tests on 74 crystals, 83 quadrupole couplings of various elements lay typically 10% from the measured ones, and within 25% four times in five, though small ones can be far off."}, "notes": ["The gradients are for atoms at rest. Vzz is the tensor's principal value of largest size. A coupling is the size of eQVzz/h, for the isotope's tabulated quadrupole moment Q (Stone, IAEA, INDC(NDS)-0833, 2021). A site's number counts its element's sites in the structure's order.", "Our tests had no ²H. Where water or a CH₃, NH₃ or NH₄ group turns, a measured coupling is an average, and can be far smaller.", "The remaining notes are on the crystal's structure and ground state.", "In a crystal of molecules, the gap in r²SCAN+rVV10 was typically 35 to 45% narrower than by G₀W₀ in our tests."], "caution": "Some of these results are doubtful; see the notes after them.", "values": {"sites": {"C1": {"Vzz_1e21_V_per_m2": 4.83, "asymmetry": 0.23}, "C2": {"Vzz_1e21_V_per_m2": 5.57, "asymmetry": 0.16}, "C3": {"Vzz_1e21_V_per_m2": -0.85, "asymmetry": 0.74}, "C4": {"Vzz_1e21_V_per_m2": -0.5, "asymmetry": 0.92}, "C5": {"Vzz_1e21_V_per_m2": 0.85, "asymmetry": 0.79}, "C6": {"Vzz_1e21_V_per_m2": 1.27, "asymmetry": 0.1}, "C7": {"Vzz_1e21_V_per_m2": -0.77, "asymmetry": 0.48}, "C8": {"Vzz_1e21_V_per_m2": -0.74, "asymmetry": 0.33}, "C9": {"Vzz_1e21_V_per_m2": 2.8, "asymmetry": 0.39}, "C10": {"Vzz_1e21_V_per_m2": 5.58, "asymmetry": 0.17}, "C11": {"Vzz_1e21_V_per_m2": 0.85, "asymmetry": 1.0}, "C12": {"Vzz_1e21_V_per_m2": -0.67, "asymmetry": 0.84}, "C13": {"Vzz_1e21_V_per_m2": -0.62, "asymmetry": 0.45}, "H1": {"Vzz_1e21_V_per_m2": 2.81, "asymmetry": 0.04, "isotope": "2H", "quadrupole_coupling_size_MHz": 0.194, "highest_NQR_line_MHz": 0.147}, "H2": {"Vzz_1e21_V_per_m2": 2.78, "asymmetry": 0.04, "isotope": "2H", "quadrupole_coupling_size_MHz": 0.192, "highest_NQR_line_MHz": 0.146}, "H3": {"Vzz_1e21_V_per_m2": 2.71, "asymmetry": 0.03, "isotope": "2H", "quadrupole_coupling_size_MHz": 0.187, "highest_NQR_line_MHz": 0.142}, "H4": {"Vzz_1e21_V_per_m2": 2.54, "asymmetry": 0.01, "isotope": "2H", "quadrupole_coupling_size_MHz": 0.175, "highest_NQR_line_MHz": 0.132}, "H5": {"Vzz_1e21_V_per_m2": 2.77, "asymmetry": 0.05, "isotope": "2H", "quadrupole_coupling_size_MHz": 0.192, "highest_NQR_line_MHz": 0.146}, "H6": {"Vzz_1e21_V_per_m2": 2.82, "asymmetry": 0.03, "isotope": "2H", "quadrupole_coupling_size_MHz": 0.195, "highest_NQR_line_MHz": 0.148}, "H7": {"Vzz_1e21_V_per_m2": 2.75, "asymmetry": 0.02, "isotope": "2H", "quadrupole_coupling_size_MHz": 0.19, "highest_NQR_line_MHz": 0.144}, "H8": {"Vzz_1e21_V_per_m2": 2.73, "asymmetry": 0.04, "isotope": "2H", "quadrupole_coupling_size_MHz": 0.189, "highest_NQR_line_MHz": 0.143}, "H9": {"Vzz_1e21_V_per_m2": 2.73, "asymmetry": 0.03, "isotope": "2H", "quadrupole_coupling_size_MHz": 0.188, "highest_NQR_line_MHz": 0.143}, "H10": {"Vzz_1e21_V_per_m2": 2.79, "asymmetry": 0.04, "isotope": "2H", "quadrupole_coupling_size_MHz": 0.193, "highest_NQR_line_MHz": 0.146}, "H11": {"Vzz_1e21_V_per_m2": 2.71, "asymmetry": 0.01, "isotope": "2H", "quadrupole_coupling_size_MHz": 0.187, "highest_NQR_line_MHz": 0.141}, "H12": {"Vzz_1e21_V_per_m2": 2.75, "asymmetry": 0.04, "isotope": "2H", "quadrupole_coupling_size_MHz": 0.19, "highest_NQR_line_MHz": 0.145}, "H13": {"Vzz_1e21_V_per_m2": 2.68, "asymmetry": 0.02, "isotope": "2H", "quadrupole_coupling_size_MHz": 0.186, "highest_NQR_line_MHz": 0.14}, "H14": {"Vzz_1e21_V_per_m2": 3.85, "asymmetry": 0.14, "isotope": "2H", "quadrupole_coupling_size_MHz": 0.266, "highest_NQR_line_MHz": 0.209}, "H15": {"Vzz_1e21_V_per_m2": 2.72, "asymmetry": 0.02, "isotope": "2H", "quadrupole_coupling_size_MHz": 0.188, "highest_NQR_line_MHz": 0.142}, "H16": {"Vzz_1e21_V_per_m2": 2.75, "asymmetry": 0.01, "isotope": "2H", "quadrupole_coupling_size_MHz": 0.19, "highest_NQR_line_MHz": 0.143}, "H17": {"Vzz_1e21_V_per_m2": 2.86, "asymmetry": 0.03, "isotope": "2H", "quadrupole_coupling_size_MHz": 0.197, "highest_NQR_line_MHz": 0.149}, "H18": {"Vzz_1e21_V_per_m2": 2.74, "asymmetry": 0.03, "isotope": "2H", "quadrupole_coupling_size_MHz": 0.189, "highest_NQR_line_MHz": 0.143}, "H19": {"Vzz_1e21_V_per_m2": 2.66, "asymmetry": 0.01, "isotope": "2H", "quadrupole_coupling_size_MHz": 0.184, "highest_NQR_line_MHz": 0.139}, "O1": {"Vzz_1e21_V_per_m2": -18.3, "asymmetry": 0.32, "isotope": "17O", "quadrupole_coupling_size_MHz": 11.3, "highest_NQR_line_MHz": 3.33}, "O2": {"Vzz_1e21_V_per_m2": -17.0, "asymmetry": 0.92, "isotope": "17O", "quadrupole_coupling_size_MHz": 10.5, "highest_NQR_line_MHz": 2.82}, "O3": {"Vzz_1e21_V_per_m2": -17.7, "asymmetry": 0.3, "isotope": "17O", "quadrupole_coupling_size_MHz": 11.0, "highest_NQR_line_MHz": 3.23}, "Cl": {"Vzz_1e21_V_per_m2": 32.8, "asymmetry": 0.02, "Vzz_axis": "towards a neighbouring C", "isotope": "35Cl", "quadrupole_coupling_size_MHz": 64.7, "highest_NQR_line_MHz": 32.4}}}, "structure": {"cell": {"a": 8.009, "b": 8.152, "c": 10.759, "alpha": 103.38, "beta": 95.3, "gamma": 118.31}, "sites": [["C", "2i", 0.019, 0.3046, 0.2777], ["C", "2i", 0.0658, 0.7248, 0.1752], ["C", "2i", 0.0796, 0.4472, 0.661], ["C", "2i", 0.1045, 0.7092, 0.3127], ["C", "2i", 0.1476, 0.6579, 0.7397], ["C", "2i", 0.1633, 0.908, 0.4128], ["C", "2i", 0.1945, 0.4483, 0.2381], ["C", "2i", 0.2407, 0.8628, 0.135], ["C", "2i", 0.2725, 0.6631, 0.3273], ["C", "2i", 0.3539, 0.3976, 0.2492], ["C", "2i", 0.4024, 0.8134, 0.149], ["C", "2i", 0.4267, 0.3597, 0.1293], ["C", "2i", 0.4508, 0.8075, 0.2878], ["H", "2i", 0.0502, 0.4322, 0.5569], ["H", "2i", 0.0484, 0.9419, 0.3951], ["H", "2i", 0.0626, 0.3076, 0.3775], ["H", "2i", 0.1485, 0.4363, 0.1357], ["H", "2i", 0.1975, 0.4176, 0.6796], ["H", "2i", 0.1786, 0.8962, 0.5116], ["H", "2i", 0.1947, 0.8603, 0.0357], ["H", "2i", 0.1981, 0.6841, 0.8441], ["H", "2i", 0.2687, 0.7581, 0.7056], ["H", "2i", 0.3, 0.0302, 0.4089], ["H", "2i", 0.2955, 1.0109, 0.2012], ["H", "2i", 0.3059, 0.273, 0.0422], ["H", "2i", 0.3557, 0.6732, 0.0753], ["H", "2i", 0.3913, 0.6117, 0.4712], ["H", "2i", 0.4349, 0.2295, 0.7012], ["H", "2i", 0.4675, 0.0764, 0.8719], ["H", "2i", 0.5114, 0.2899, 0.1407], ["H", "2i", 0.5226, 0.5008, 0.1149], ["H", "2i", 0.51, 0.9529, 0.3589], ["O", "2i", 0.0977, 0.3672, 0.8965], ["O", "2i", 0.3221, 0.6808, 0.4619], ["O", "2i", 0.4192, 0.3917, 0.3543], ["Cl", "2i", 0.0609, 0.9453, 0.8222]], "relaxed_in": "r²SCAN+rVV10", "starting_structure": "a measured one from the Crystallography Open Database"}, "ground_state": {"method": "r²SCAN+rVV10", "program": "dft", "energy_above_hull_meV_per_atom": 137, "magnetic_order": "none"}, "notes_on_the_results": {"notes": ["By Löwdin's projections, Cl's p orbital along the axis of Vzz holds 1.32 electrons, and the two across it 1.96 each on average. These counts move charge from anions to cations, so they compare only between sites with like neighbours, and to about 0.03 electron. In our tests such counts followed large changes of a gradient, but not always those of about 10%.", "Where the asymmetry is near 1, Vzz's sign and axis say little.", "The remaining notes are on the crystal's structure and ground state.", "Its volume ends 6% smaller than in the measured structure from which it began. The calculation leaves out thermal and zero-point expansion."]}, "run_times": {"this_property": ["r²SCAN+rVV10 single point with electric field gradients (72 atoms, 80 k-points): 36 s on 16 vCPUs (AMD EPYC).", "r²SCAN+rVV10 single point (72 atoms, 80 k-points): 85 s on 16 vCPUs (Intel Xeon).", "Together these used 32 vCPU-minutes."]}}